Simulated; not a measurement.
{"material": "amorphous Ge₀.₆Mg₀.₄O₁.₃₇N₀.₁₅ on SiGe₃", "family": "amorphous insulators on silicon, germanium and other cubic channels", "design": {"channel": "SiGe3", "host": "Ge", "guest": "Mg", "share": 0.4, "nitrogen": 0.1}, "what": "one cell of amorphous Ge₀.₆Mg₀.₄O₁.₃₇N₀.₁₅", "formula": "Mg19Ge29N8O65", "method": "Quenched from the melt with the learned potential PET-MAD, which also gave the vibrations, and relaxed with its cell in r²SCAN (our DFT code). The gap with vibrations is from one snapshot, so its difference from the gap at rest is noisy. A gap is at Γ. It passes over one filled level for every 20 anions, and up to as many empty ones that are spread over fewer than ten atoms. The optical permittivity is from r²SCAN in VASP.", "check_against_measurements": {"summary": "This method failed its check, against internal photoemission from one group on 12 channels and photoemission from seven groups on silicon. Between channels, a change in the insulator's conduction edge over the channel's valence edge was 0.68 eV off (root mean square), where 0.5 was allowed and predicting no change gives 0.70. A change of insulator was 0.69 eV off for electrons, against 0.64, and 0.87 for holes, against 0.92. Without silica, both were about twice as far off as predicting no change. Against internal photoemission, the conduction edges of insulators other than silica lay 0.5 eV too low on silicon, on average, and 0.5 eV too high on germanium. Barriers for holes were 0.7 eV too high on average, and Al₂O₃'s and HfO₂'s on silicon 0.9 to 2.3 eV too high. Nine of the alloy channels weren't compared, SiGe among them. The channel's gap, which the barrier for electrons subtracts, is unchecked, as are the density, the permittivity and the bonds.", "properties": {}}, "caveats": ["By our own rule, a cell is partly crystallised if its cations' strongest Bragg peak is over half a perfect crystal's. Glassy ones have 0.15 to 0.4 of it, and some lie between.", "The hybrid's gaps of these glasses can miss those of real films by about 2 eV either way. Silica's is 9.9 eV against a measured 8.9 (Afanas'ev and Stesmans, 2000)."], "quench_ps": 14.1, "partly_crystallised": false, "density_g_cm3": 3.583, "optical_permittivity_zz": 2.839, "gap_ev": {"r2scan": 2.873, "hse06": 3.851, "dielectric_dependent_pbe0": 5.533, "dielectric_dependent_pbe0_with_vibrations": 5.586}, "cations": {"Ge": {"anions_around": 4.034, "median_bond_angstrom": 1.774}, "Mg": {"anions_around": 4.632, "median_bond_angstrom": 2.04}}, "largest_force_left_ev_angstrom": 0.048, "structure_from_learned_potential": {"lattice_angstrom": [[12.015, 0.0, 0.0], [0.0, 12.015, 0.0], [0.0, 0.0, 12.015]], "sites_fractional": [["Ge", 0.9688, 0.3971, 0.5004], ["Ge", 0.6198, 0.1799, 0.4513], ["O", 0.9529, 0.6259, 0.2056], ["Ge", 0.8252, 0.2485, 0.8841], ["N", 0.8349, 0.3988, 0.9037], ["N", 0.9889, 0.8879, 0.175], ["O", 0.9294, 0.3149, 0.3934], ["Mg", 0.8907, 0.155, 0.6143], ["Mg", 0.6353, 0.0101, 0.1313], ["O", 0.7229, 0.1361, 0.2017], ["Ge", 0.1763, 0.0686, 0.615], ["O", 0.7246, 0.2089, 0.5455], ["Ge", 0.5127, 0.7595, 0.8939], ["O", 0.4949, 0.232, 0.5205], ["N", 0.61, 0.655, 0.8632], ["O", 0.9869, 0.9633, 0.3725], ["Ge", 0.9756, 0.8295, 0.3145], ["Mg", 0.6692, 0.1343, 0.6951], ["O", 0.7865, 0.9952, 0.0596], ["Mg", 0.3738, 0.5474, 0.6331], ["O", 0.5007, 0.0879, 0.7109], ["O", 0.1805, 0.0167, 0.2272], ["O", 0.2796, 0.7503, 0.5879], ["O", 0.0996, 0.7134, 0.0427], ["Mg", 0.12, 0.438, 0.7351], ["Mg", 0.73, 0.3619, 0.6252], ["O", 0.7697, 0.5645, 0.0663], ["O", 0.8145, 0.1918, 0.7557], ["Ge", 0.0382, 0.0221, 0.2441], ["O", 0.7072, 0.2129, 0.9693], ["O", 0.4396, 0.9058, 0.561], ["Ge", 0.0568, 0.5886, 0.1051], ["Ge", 0.6505, 0.5598, 0.441], ["O", 0.8744, 0.7472, 0.3792], ["O", 0.7826, 0.0177, 0.6344], ["Ge", 0.8754, 0.6034, 0.3264], ["O", 0.3441, 0.8721, 0.3774], ["O", 0.9916, 0.5507, 0.7487], ["Ge", 0.4481, 0.5691, 0.2456], ["Mg", 0.6122, 0.5859, 0.7], ["O", 0.177, 0.5381, 0.1638], ["O", 0.2157, 0.3176, 0.0789], ["O", 0.4727, 0.2968, 0.918], ["Ge", 0.8016, 0.8937, 0.9638], ["O", 0.2437, 0.0167, 0.7325], ["Ge", 0.0888, 0.6379, 0.44], ["O", 0.3714, 0.4473, 0.2372], ["Mg", 0.2527, 0.0235, 0.0724], ["O", 0.3465, 0.4252, 0.5124], ["O", 0.5407, 0.9029, 0.2254], ["N", 0.1744, 0.348, 0.3212], ["O", 0.9338, 0.201, 0.9683], ["O", 0.1376, 0.9386, 0.9869], ["Ge", 0.4968, 0.3452, 0.7768], ["O", 0.6218, 0.292, 0.7339], ["Ge", 0.685, 0.5112, 0.178], ["O", 0.5119, 0.5509, 0.3781], ["O", 0.1784, 0.95, 0.5222], ["O", 0.3133, 0.1012, 0.9473], ["Ge", 0.8642, 0.4268, 0.052], ["Ge", 0.2336, 0.4026, 0.1945], ["Ge", 0.4952, 0.8158, 0.6661], ["Ge", 0.0427, 0.8467, 0.0413], ["O", 0.7331, 0.9165, 0.8394], ["Mg", 0.4987, 0.9323, 0.3863], ["Ge", 0.8633, 0.5055, 0.7995], ["O", 0.5342, 0.2456, 0.1296], ["O", 0.9394, 0.846, 0.9322], ["O", 0.3922, 0.7007, 0.2292], ["O", 0.5429, 0.0587, 0.9863], ["O", 0.2918, 0.1429, 0.5542], ["O", 0.6065, 0.2891, 0.3455], ["O", 0.319, 0.884, 0.1301], ["N", 0.9575, 0.5521, 0.4433], ["O", 0.4849, 0.6737, 0.6375], ["O", 0.8976, 0.356, 0.6174], ["O", 0.623, 0.4433, 0.5227], ["O", 0.1033, 0.7543, 0.3436], ["O", 0.9876, 0.5146, 0.0033], ["Mg", 0.0654, 0.3204, 0.9911], ["Ge", 0.3007, 0.8755, 0.5154], ["O", 0.8667, 0.7887, 0.6841], ["Mg", 0.8537, 0.1389, 0.098], ["Mg", 0.231, 0.8617, 0.2665], ["Mg", 0.488, 0.3824, 0.4452], ["O", 0.7548, 0.5081, 0.7053], ["O", 0.121, 0.7773, 0.7793], ["Mg", 0.9643, 0.7266, 0.8046], ["Mg", 0.8683, 0.6843, 0.5604], ["O", 0.9651, 0.3557, 0.1303], ["O", 0.8433, 0.6378, 0.8731], ["O", 0.7412, 0.78, 0.0337], ["O", 0.1115, 0.4037, 0.5505], ["O", 0.5076, 0.7767, 0.0352], ["O", 0.6374, 0.838, 0.6483], ["O", 0.5967, 0.0506, 0.4041], ["O", 0.1534, 0.3387, 0.8564], ["O", 0.2127, 0.5709, 0.4228], ["Ge", 0.4434, 0.8206, 0.1563], ["Ge", 0.4118, 0.172, 0.6297], ["O", 0.7112, 0.6546, 0.5266], ["N", 0.7337, 0.5624, 0.3114], ["Mg", 0.4284, 0.0298, 0.8548], ["N", 0.4401, 0.8521, 0.8068], ["Ge", 0.6577, 0.2627, 0.208], ["O", 0.0482, 0.1258, 0.6144], ["Ge", 0.726, 0.6586, 0.9557], ["Ge", 0.7641, 0.8914, 0.6954], ["Mg", 0.2839, 0.259, 0.9172], ["Ge", 0.1702, 0.6973, 0.6701], ["N", 0.7361, 0.3766, 0.1469], ["O", 0.4822, 0.4823, 0.7401], ["O", 0.0581, 0.6995, 0.5705], ["O", 0.2234, 0.5668, 0.6985], ["O", 0.9792, 0.1434, 0.2043], ["Ge", 0.5616, 0.2027, 0.9919], ["Mg", 0.0188, 0.2882, 0.2684], ["O", 0.5536, 0.5599, 0.1446], ["Mg", 0.1876, 0.9165, 0.8363], ["Ge", 0.2181, 0.4202, 0.4448], ["O", 0.3738, 0.2784, 0.7253]]}, "structure_after_r2scan": {"lattice_angstrom": [[11.83, 0.182, -0.151], [0.182, 12.265, 0.251], [-0.151, 0.251, 11.892]], "sites_fractional": [["Ge", 0.9809, 0.4175, 0.4941], ["Ge", 0.5977, 0.1596, 0.4615], ["O", 0.9606, 0.6216, 0.1935], ["Ge", 0.8384, 0.2675, 0.8795], ["N", 0.9052, 0.4019, 0.8674], ["N", 0.9663, 0.9125, 0.1687], ["O", 0.9356, 0.3333, 0.396], ["Mg", 0.8701, 0.1261, 0.6382], ["Mg", 0.6159, 0.9968, 0.102], ["O", 0.7022, 0.1053, 0.1859], ["Ge", 0.1651, 0.054, 0.6228], ["O", 0.7072, 0.1876, 0.5566], ["Ge", 0.5503, 0.7924, 0.8973], ["O", 0.4696, 0.2274, 0.511], ["N", 0.5905, 0.6506, 0.902], ["O", 0.9766, 0.9732, 0.371], ["Ge", 0.9626, 0.846, 0.3089], ["Mg", 0.6468, 0.1382, 0.72], ["O", 0.7713, 0.9837, 0.0349], ["Mg", 0.3729, 0.5752, 0.6168], ["O", 0.4766, 0.0983, 0.7091], ["O", 0.1712, 0.0068, 0.2195], ["O", 0.2787, 0.7441, 0.6051], ["O", 0.1286, 0.7486, 0.1044], ["Mg", 0.1928, 0.3958, 0.7242], ["Mg", 0.7105, 0.3483, 0.6197], ["O", 0.7776, 0.5181, 0.0621], ["O", 0.8052, 0.2296, 0.7448], ["Ge", 0.0299, 0.0356, 0.2428], ["O", 0.7124, 0.2547, 0.9607], ["O", 0.4272, 0.9009, 0.5546], ["Ge", 0.0854, 0.6106, 0.1145], ["Ge", 0.6656, 0.5558, 0.4346], ["O", 0.8637, 0.7552, 0.357], ["O", 0.7701, 0.0205, 0.7153], ["Ge", 0.8832, 0.6139, 0.3181], ["O", 0.3309, 0.8447, 0.374], ["O", 0.9525, 0.5892, 0.7075], ["Ge", 0.4793, 0.5645, 0.2371], ["Mg", 0.5933, 0.5807, 0.7436], ["O", 0.2069, 0.5448, 0.1636], ["O", 0.2344, 0.3219, 0.0961], ["O", 0.4603, 0.3083, 0.9097], ["Ge", 0.7958, 0.8587, 0.9872], ["O", 0.2406, 0.002, 0.7425], ["Ge", 0.0936, 0.6542, 0.4399], ["O", 0.3941, 0.4504, 0.2644], ["Mg", 0.2494, 0.0186, 0.07], ["O", 0.3615, 0.4411, 0.5167], ["O", 0.5393, 0.8991, 0.2349], ["N", 0.1847, 0.3632, 0.334], ["O", 0.9344, 0.1943, 0.9688], ["O", 0.1286, 0.9447, 0.979], ["Ge", 0.471, 0.3544, 0.7656], ["O", 0.5903, 0.291, 0.7207], ["Ge", 0.7182, 0.4613, 0.1914], ["O", 0.531, 0.6017, 0.37], ["O", 0.1743, 0.947, 0.524], ["O", 0.3213, 0.1061, 0.9623], ["Ge", 0.9153, 0.491, 0.9874], ["Ge", 0.25, 0.4057, 0.2081], ["Ge", 0.4965, 0.8208, 0.6657], ["Ge", 0.0409, 0.8597, 0.0515], ["O", 0.7058, 0.8491, 0.8629], ["Mg", 0.4909, 0.9155, 0.39], ["Ge", 0.8673, 0.4794, 0.7347], ["O", 0.5359, 0.2537, 0.1155], ["O", 0.9367, 0.8244, 0.9469], ["O", 0.4257, 0.6836, 0.1675], ["O", 0.5599, 0.0842, 0.9491], ["O", 0.2577, 0.1511, 0.5634], ["O", 0.5833, 0.2549, 0.343], ["O", 0.3249, 0.8802, 0.123], ["N", 0.9737, 0.5648, 0.4364], ["O", 0.4976, 0.681, 0.6444], ["O", 0.8898, 0.3985, 0.6103], ["O", 0.6256, 0.4292, 0.4902], ["O", 0.0946, 0.7669, 0.3384], ["O", 0.0317, 0.5853, 0.9793], ["Mg", 0.0676, 0.3056, 0.9858], ["Ge", 0.29, 0.8603, 0.5122], ["O", 0.8648, 0.795, 0.6999], ["Mg", 0.8366, 0.1242, 0.0858], ["Mg", 0.2241, 0.8434, 0.2471], ["Mg", 0.4803, 0.3745, 0.4249], ["O", 0.7212, 0.4825, 0.7207], ["O", 0.1144, 0.7582, 0.791], ["Mg", 0.956, 0.7055, 0.8251], ["Mg", 0.881, 0.6847, 0.581], ["O", 0.9808, 0.4008, 0.093], ["O", 0.8374, 0.6127, 0.8949], ["O", 0.7539, 0.7447, 0.0681], ["O", 0.1222, 0.4073, 0.5568], ["O", 0.5419, 0.8553, 0.0283], ["O", 0.6371, 0.8528, 0.6326], ["O", 0.5836, 0.0303, 0.4269], ["O", 0.1716, 0.3265, 0.867], ["O", 0.223, 0.5888, 0.4372], ["Ge", 0.4573, 0.8224, 0.1475], ["Ge", 0.3866, 0.1823, 0.6244], ["O", 0.7378, 0.637, 0.5216], ["N", 0.7534, 0.5486, 0.3057], ["Mg", 0.4122, 0.0345, 0.8494], ["N", 0.4546, 0.8639, 0.8034], ["Ge", 0.6513, 0.2343, 0.2139], ["O", 0.028, 0.0963, 0.6332], ["Ge", 0.7201, 0.6356, 0.9793], ["Ge", 0.7518, 0.8829, 0.717], ["Mg", 0.2991, 0.263, 0.9562], ["Ge", 0.1612, 0.6865, 0.6779], ["N", 0.7654, 0.3248, 0.1992], ["O", 0.4598, 0.4915, 0.7422], ["O", 0.0593, 0.7193, 0.5656], ["O", 0.2218, 0.5577, 0.6978], ["O", 0.9645, 0.156, 0.198], ["Ge", 0.5683, 0.2211, 0.9776], ["Mg", 0.9404, 0.3109, 0.2377], ["O", 0.5807, 0.5078, 0.1497], ["Mg", 0.1725, 0.8971, 0.8341], ["Ge", 0.229, 0.4373, 0.4496], ["O", 0.3464, 0.2977, 0.7054]]}, "run_times": ["r²SCAN and HSE06 on the channel's crystal in our DFT code (8 atoms): 227 s on 16 vCPUs (AMD EPYC).", "melt, quench and vibrations of the glass with PET-MAD, 6 runs (121 atoms): 3,193 to 3,471 s each on 4 vCPUs (AMD EPYC).", "r²SCAN relaxation of the glass in our DFT code, 6 runs (121 atoms): 292 to 993 s each on 16 vCPUs (AMD EPYC, Intel Xeon).", "levels of the glass in our DFT code, once with HSE06 and twice with dielectric-dependent PBE0, 6 runs (121 atoms): 410 to 2,894 s each on 16 vCPUs (AMD EPYC, Intel Xeon).", "melt and quench of the insulator on the channel with PET-MAD, 10 runs (247 atoms): 771 to 1,704 s each on 16 vCPUs (AMD EPYC, Intel Xeon).", "r²SCAN relaxation of the stack in our DFT code, 10 runs (247 atoms): 193 to 1,068 s each on 16 vCPUs (Intel Xeon)."]}